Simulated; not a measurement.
{"formula": "PbCo3(P2O7)2", "space_group": "P2_1/c", "property": "refractive index and optical absorption", "method": {"name": "r²SCAN+U by independent particles, moved to HSE06's gap, without excitons, local fields, phonons or spin–orbit coupling", "program": "dft", "known_error": "We have no test on magnets, and in our tests on 54 other crystals with direct gaps over 1.2 eV, it missed the refractive index measured below the gap by 3% on average."}, "notes": ["In a magnet one shift for all transitions is crude, and those within an ion's own shell, which colour many such crystals, are missing. If p, d or f levels of Pb form a band edge, spin–orbit coupling mixes them, which can brighten a weak or forbidden transition, though not one that parity forbids, and can shrink the spread between polarisations.", "The onsets share the error of HSE06's gap. In our tests on 44 magnetic insulators of 3d metals, HSE06 missed the measured gap, mostly an edge of absorption, by 0.7 eV on average, and was usually too wide.", "The remaining notes are on the crystal's structure and ground state.", "In our tests on oxides, the gap in r²SCAN with a U missed measured ones by 0.5 eV on average, and was about as often too wide as too narrow.", "r²SCAN+U can choose the wrong magnetic order, or give one to a crystal that really has none."], "structure": {"cell": {"a": 7.501, "b": 7.766, "c": 9.556, "beta": 112.15}, "sites": [["Pb", "2a", 0, 0, 0], ["Co", "2b", 0.5, 0, 0], ["Co", "4e", 0.3146, 0.1252, 0.4728], ["P", "4e", 0.1048, 0.0562, 0.7014], ["P", "4e", 0.3898, 0.7035, 0.1948], ["O", "4e", 0.0974, 0.5177, 0.8072], ["O", "4e", 0.1241, 0.1748, 0.5825], ["O", "4e", 0.1842, 0.6298, 0.1799], ["O", "4e", 0.2313, 0.1172, 0.8625], ["O", "4e", 0.3469, 0.6246, 0.6137], ["O", "4e", 0.4734, 0.5775, 0.1137], ["O", "4e", 0.4989, 0.2104, 0.1349]], "relaxed_in": "r²SCAN+U (U = 2.3 eV on Co)", "starting_structure": "a calculated one from the Materials Project"}, "values": {"refractive_index_at_long_wavelengths": 1.77, "electronic_permittivity": 3.12, "refractive_index_at_589_nm": 1.79, "refractive_index_at_589_nm_by_polarisation": {"along b": 1.78, "at 38° from a": 1.78, "at 16° from c": 1.81}, "birefringence_at_long_wavelengths": 0.028, "birefringence_at_589_nm": 0.03, "abbe_number": 52, "onset_of_direct_absorption_at_1_per_μm_eV": 4.87, "onset_above_band_gap_eV": 0.07, "onset_of_direct_absorption_at_10_per_μm_eV": 6.58, "direct_absorption_at_589_nm_per_μm": 0, "efficiency_of_an_ideal_solar_cell_0.5_μm_thick_by_direct_absorption_percent": 0.0}, "ground_state": {"method": "r²SCAN+U", "program": "dft", "energy_above_hull_meV_per_atom": 0, "magnetic_order": "antiferromagnetic"}, "notes_on_the_results": {"notes": ["Every transition is moved up by 1.17 eV, which makes the least direct gap 4.81 eV, as in HSE06. That is also its band gap, to within 0.02 eV.", "The transition across r²SCAN+U's least direct gap, at Γ, is forbidden or nearly so: its Kane energy 2|p|²/m is under 0.01 eV. The first transition at that point whose mean Kane energy is 1 eV or more lies 2.86 eV higher.", "Some polarisation reaches 1 per μm at 4.84 eV, and at 5.15 eV all of them do, a spread of 0.30 eV. The first polarisation lies at 22° from c and the last along b, 90° apart. In between, the strongest absorption falls back to 0.45 per μm, at 4.98 eV.", "Up to 12 eV, the mean ε₂, smoothed by 0.1 eV, has a peak of 2.9 at 7.9 eV."]}, "run_times": {"this_property": ["HSE06 single point with band energies (44 atoms, 12 k-points, bands at 7 k-points, spin-polarised): 3.1 min on 16 vCPUs (AMD EPYC).", "r²SCAN+U single point with independent-particle optics (44 atoms, 80 k-points, 316 bands, k·p interpolation between the k-points, spin-polarised): 3.9 min on 16 vCPUs (AMD EPYC).", "r²SCAN+U single point with independent-particle optics (44 atoms, 80 k-points, 1 k-point for the optics, 101 empty bands, spin-polarised): 5.1 min on 16 vCPUs (AMD EPYC).", "Together these used 3.2 vCPU-hours."]}}